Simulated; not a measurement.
{"formula": "Ca2AuAs2", "space_group": "C2/m", "property": "Bader charges", "method": {"name": "r²SCAN, with Bader's analysis of the density", "program": "our DFT code", "known_error": "In our tests on over 100 crystals, our DFT code's and VASP's mean charges of an element differed by 0.01 e in the median, and by about 0.3 e at most, in perchlorates, where our DFT code's match a calculation with all the electrons."}, "notes": ["Sites are numbered by element in the order of the structure's list, and are given only where an element's atoms differ by 0.05 e or more.", "A Bader charge is not an oxidation state: in a salt it's usually smaller, and in an alloy it also counts how the atoms share the space.", "Our own script averages the atoms' charges, and gives any maximum of the density on a bond between two like atoms of a non-metal or metalloid to those atoms.", "Electrons between the atoms, as in an electride, count as an atom's unless the density has a maximum there.", "The values leave out spin–orbit coupling."], "structure": {"cell": {"a": 11.257, "b": 4.309, "c": 10.664, "beta": 113.82}, "sites": [["Ca", "4i", 0.0841, 0, 0.4038], ["Ca", "4i", 0.304, 0, 0.8409], ["Au", "4i", 0.4231, 0, 0.1867], ["As", "4i", 0.0654, 0, 0.931], ["As", "4i", 0.3293, 0, 0.3693]], "relaxed_in": "r²SCAN", "starting_structure": "a calculated one from the Alexandria database"}, "values": {"mean_charges_e": {"Ca": 1.44, "Au": -0.77, "As": -1.05}, "charges_of_unlike_sites_e": {"As1": -0.6, "As2": -1.51}, "mean_basin_volumes_Å3": {"Ca": 14.4, "Au": 27.6, "As": 30.9}}, "ground_state": {"method": "r²SCAN", "program": "our DFT code", "energy_above_hull_meV_per_atom": 96, "magnetic_order": "none"}, "run_times": {"this_property": ["Our DFT code, r²SCAN single point with Bader charges (10 atoms, 480 k-points): 18 s on 16 vCPUs (AMD EPYC)."]}}